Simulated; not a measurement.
{"formula": "BaBiCuTe3", "space_group": "P2_1/m", "property": "refractive index and optical absorption", "method": {"name": "r²SCAN with spin–orbit coupling, by independent particles, with the shift that would give HSE06's gap without the coupling, and without excitons, local fields or phonons", "program": "dft"}, "notes": ["Optical spectrum by independent particles, in the DFT code with r²SCAN and spin–orbit coupling, on the structure that r²SCAN+rVV10 relaxed, without excitons, local fields or phonons. Each transition is smeared by 0.1 eV, which limits how well an onset is placed.", "The remaining notes are on the crystal's structure and ground state.", "The ground state's two gaps alone don't show whether spin–orbit coupling has inverted the bands.", "r²SCAN+rVV10 puts Cu's and Ag's filled d levels too high, so such a compound's gap is typically 0.6 to 1.1 eV too narrow, and can close.", "With spin–orbit coupling a gap in r²SCAN+rVV10 is usually too narrow, unless the bands are inverted, so it needn't be nearer the real one than the gap without."], "caution": "Some of these results are doubtful; see the notes after them.", "values": {"refractive_index_at_589_nm": null, "onset_of_direct_absorption_at_1_per_μm_eV": null}, "structure": {"cell": {"a": 9.547, "b": 4.433, "c": 9.699, "beta": 103.61}, "sites": [["Ba", "2e", 0.1769, 0.25, 0.2478], ["Bi", "2e", 0.6645, 0.25, 0.1499], ["Cu", "2e", 0.0662, 0.25, 0.5709], ["Te", "2e", 0.1113, 0.25, 0.8649], ["Te", "2e", 0.5574, 0.25, 0.8187], ["Te", "2e", 0.7875, 0.25, 0.4751]], "relaxed_in": "r²SCAN+rVV10", "starting_structure": "a calculated one from the Alexandria database"}, "ground_state": {"method": "r²SCAN+rVV10", "program": "dft", "energy_above_hull_meV_per_atom": 31, "magnetic_order": "none"}, "notes_on_the_results": {"notes": ["Since the unshifted direct gap with the coupling is so narrow, none of the figures in these notes is given as a value.", "Every transition is moved up by 0.48 eV, which without the coupling would make the least direct gap 1.28 eV, as in HSE06. The coupling narrows r²SCAN's least direct gap by 0.67 eV, to 0.13 eV, which the shift makes 0.61 eV. It narrows r²SCAN's band gap by 0.66 eV, and the same change turns the 1.22 eV in HSE06 into 0.56 eV.", "Averaged over polarisations, absorption reaches 1 per μm (10⁴ cm⁻¹) at 0.73 eV, which is 0.18 eV above the band gap of 0.56 eV, and 10 per μm at 1.68 eV. At 589 nm (2.10 eV) it is 24 per μm.", "Some polarisation reaches 1 per μm at 0.62 eV, and at 1.17 eV all of them do, a spread of 0.55 eV. The first polarisation lies along b and the last at 26° from a, 90° apart. In between, the strongest absorption falls back to 1.6 per μm, at 0.94 eV.", "Up to 8 eV, the mean ε₂ has a peak of 16 at 3.7 eV.", "With the ions held, the mean permittivity is 12.49 in the static limit, for a long-wave index of 3.53 and a birefringence of 0.402. At 589 nm the mean refractive index is 4.09 (4.02 along b, 3.93 at 11° from a and 4.32 at 24° from c), with a birefringence of 0.398. That photon's energy lies above the direct gap, so the index there is the real part of a complex one, and can change fast with the wavelength. The mean index doesn't rise from 656 nm to 486, where it is 4.05 and 3.56, so it has no Abbe number.", "Sunlight (AM1.5G) offers 64.5 mA/cm² above the band gap of 0.56 eV, of which a film 500 nm thick on a mirror, with no reflection at its front, absorbs 56.8. With only the radiative loss of a perfect absorber with that gap, the film's efficiency would be 15.2%.", "Without the coupling, by the same functional and shift, absorption would reach 1 per μm at 1.82 eV, which is 0.60 eV above its band gap of 1.22 eV; the spread between polarisations would be 0.24 eV; at 589 nm the absorption would be 4.4 per μm and the index 4.12; the film's efficiency would be 18.0%.", "The shift exceeds the unshifted direct gap with the coupling, so the strength of the absorption near the edge is uncertain. With the coupling the unshifted direct gap is under 0.15 eV. In this sum one k-point at so narrow a gap stands for its whole cell of the mesh, or is missed, so the absorption near the edge and the permittivity can be out several times over."], "on_the_method": {"known_error": "Our tests don't cover a spectrum that fails its checks."}}, "run_times": {"this_property": ["r²SCAN single point, 2 runs (12 atoms): 12 s (30 k-points) and 25 s (100 k-points) on 4 vCPUs (AMD EPYC).", "r²SCAN single point with band energies, 2 runs (12 atoms, 60 k-points): 12 s (bands at 33 k-points) and 26 s (bands at 125 k-points) on 16 vCPUs (AMD EPYC).", "HSE06 single point with band energies (12 atoms, 48 k-points, bands at 2 k-points): 32 s on 32 vCPUs (AMD EPYC).", "HSE06 single point (12 atoms, 48 k-points): 75 s on 32 vCPUs (AMD EPYC).", "r²SCAN+SOC single point with band energies (12 atoms, 36 k-points, with a search for the band edges over many further k-points): 27 s on 16 vCPUs (AMD EPYC).", "r²SCAN+SOC ground state and band symmetries (12 atoms, 96 k-points): 3.2 min on 16 vCPUs (AMD EPYC).", "r²SCAN+SOC single point with independent-particle optics (12 atoms, 72 k-points, 576-point k-mesh for the optics, 158 empty bands): 40 min on 16 vCPUs (AMD EPYC).", "r²SCAN single point with independent-particle optics (12 atoms, 72 k-points, 576-point k-mesh for the optics, 79 empty bands): 2.7 min on 16 vCPUs (AMD EPYC).", "r²SCAN single point with independent-particle optics (12 atoms, 80 k-points, 79 empty bands): 22 min on 4 vCPUs (AMD EPYC).", "Together these used 15 vCPU-hours."]}}